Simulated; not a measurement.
{"formula": "AgNi6S8", "space_group": "R-3", "property": "magnetic moments under pressure", "method": {"name": "r²SCAN, from cells of slightly less and more volume with the shape and atoms relaxed, at 0 K", "program": "dft", "known_error": "In our tests of r²SCAN on three strongly magnetic metals, the net moment's fall with pressure was within 12% of the measured one in two of them, but three times too small in YFe₂, and in 29 crystals whose d ln m/d ln V was 1 or more, another meta-GGA found no magnetic order in half, and typically differed by a factor of two in the rest."}, "notes": ["The remaining notes are on the crystal's structure and ground state.", "Without a U, r²SCAN can turn an insulating sulfide or selenide with moments into a metal, as r²SCAN did GaV₄S₈ in our tests, though most such metals had no gap in HSE06 either."], "caution": "The crystal's structure or ground state is in some doubt; see the notes after the results.", "values": {"log_moment_slope_with_log_volume": 1.81, "hydrostatic_bulk_modulus_GPa": 54.9}, "structure": {"cell": {"a": 9.092, "c": 10.191}, "sites": [["Ag", "3a", 0, 0, 0], ["Ni", "18f", 0.0207, 0.1914, 0.3825], ["S", "6c", 0, 0, 0.2385], ["S", "18f", 0.0377, 0.4075, 0.2507]], "relaxed_in": "r²SCAN", "starting_structure": "a calculated one from the Alexandria database"}, "ground_state": {"method": "r²SCAN", "program": "dft", "energy_above_hull_meV_per_atom": 89, "magnetic_order": "ferromagnetic", "kind_of_order_is_decided_in_this_method": false}, "notes_on_the_results": {"notes": ["With 2% less and more volume (steps of 0.02 in ln V), and the shape and atoms relaxed, in the same magnetic order, the pressure changes by +1.17 and −1.02 GPa, which is a bulk modulus of 54.9 GPa. Each 1% of volume changes a by 0.46% and c by 0.08%.", "The integral of the spin density's size, which is 0.18 μB per atom, changes by −3.57% when squeezed and by +3.68% when stretched, so d ln m/d ln V is 1.81. The net moment changes by −0.088 and +0.092 μB per formula unit.", "The remaining notes are on the crystal's structure and ground state.", "The magnetic order is undecided, since the lowest states are too close to rank with confidence. DFT often gives a metal weak moments that the real one lacks, so this one's may not be real."]}, "run_times": {"this_property": ["r²SCAN relaxation in a fixed cell, 5 runs (15 atoms, 432 k-points, spin-polarised): from 39 s (1 step) to 99 s (4 steps) on 16 vCPUs (Intel Xeon), summing to 4.8 min."]}}